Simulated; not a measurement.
{"formula": "SrPd2Si", "space_group": "Cmcm", "property": "Bader charges", "method": {"name": "r²SCAN, with Bader's analysis of the density", "program": "our DFT code", "known_error": "In our tests on over 100 crystals, our DFT code's and VASP's mean charges of an element differed by 0.01 e in the median, and by about 0.3 e at most, in perchlorates, where our DFT code's match a calculation with all the electrons."}, "notes": ["A Bader charge is not an oxidation state: in a salt it's usually smaller, and in an alloy it also counts how the atoms share the space.", "Our own script averages the atoms' charges, and gives any maximum of the density on a bond between two like atoms of a non-metal or metalloid to those atoms.", "Electrons between the atoms, as in an electride, count as an atom's unless the density has a maximum there."], "caution": "The crystal's structure or ground state is in some doubt; see the notes after the results.", "values": {"mean_charges_e": {"Sr": 1.39, "Pd": -0.81, "Si": 0.23}, "mean_basin_volumes_Å3": {"Sr": 19.8, "Pd": 23.6, "Si": 15.9}}, "structure": {"cell": {"a": 4.087, "b": 11.495, "c": 7.053}, "sites": [["Sr", "4c", 0, 0.0619, 0.25], ["Pd", "8f", 0, 0.3217, 0.0585], ["Si", "4c", 0, 0.7864, 0.25]], "relaxed_in": "r²SCAN", "starting_structure": "a calculated one from the Alexandria database"}, "ground_state": {"method": "r²SCAN", "program": "our DFT code", "energy_above_hull_meV_per_atom": 37, "magnetic_order": "none"}, "notes_on_the_results": {"notes": ["The remaining notes are on the crystal's structure and ground state.", "Another structure of this formula, one built by analogy with a form of LaPd₂Si, in space group Cmcm too but with its atoms arranged differently, lies 37 meV per atom below the crystal."]}, "run_times": {"this_property": ["Our DFT code, r²SCAN single point with Bader charges (8 atoms, 540 k-points): 35 s on 4 vCPUs (Intel Xeon)."]}}